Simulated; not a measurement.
{"formula": "Zr6CoZn", "space_group": "I4/mmm", "property": "magnetic ground state among collinear orders", "method": {"name": "r²SCAN", "program": "dft", "known_error": "On metals of V to Ni other than oxides and halides in our tests, it told rightly whether a magnet has a net moment or is an antiferromagnet in 82 of 96, made strong magnets' net moments 14% too large on average, and gave moments to 13 of 22 that have no magnetic order. Its competing phases and elements may have used any of our builds. Put on one zero, their energies agreed within 0.13 meV per atom in nine of ten, but about one magnetic run in fifty ended in another state."}, "notes": ["The moments are spins alone, and a site's is that within a sphere whose radius is about 0.4 of its atom's shortest bond.", "A label such as Zr1 counts that element's sites, in the structure's order.", "The polarisation is averaged over about 0.1 eV.", "Moments that are too large can reverse the polarisation's sign, as they do in iron.", "r²SCAN puts the magnetic metals Cr, Fe and Co too low in energy beside many of their compounds, so one that has been made can seem unstable, most of all where that element is among its competing phases.", "In our tests r²SCAN made most magnetic metals' net moments too large, a few by over half. A weak moment can be several times too large, and even a large one may not be real."], "caution": "Some of these results are doubtful; see the notes after them.", "structure": {"cell": {"a": 4.581, "c": 15.573}, "sites": [["Zr", "4e", 0, 0, 0.25], ["Zr", "8g", 0, 0.5, 0.1086], ["Co", "2a", 0, 0, 0], ["Zn", "2b", 0, 0, 0.5]], "relaxed_in": "r²SCAN", "starting_structure": "a calculated one from the Alexandria database"}, "values": {"magnetic_order": "ferromagnetic", "kind_of_order_is_decided_in_this_method": false, "net_moment_μB_per_formula_unit": 1.13, "magnetisation_T": 0.081, "site_moments_μB": {"Zr1": -0.04, "Zr2": -0.04, "Co": 1.65}, "spin_polarisation_at_fermi_level_percent": 7, "list_of_orders": [{"order": "parallel spins", "energy_meV_per_magnetic_atom": 0}, {"order": "spins opposed in 1/4 of the Co–Co pairs at 4.58 Å and 3/4 at 8.43 Å", "energy_meV_per_magnetic_atom": 6.3}, {"order": "spins opposed in half of the Co–Co pairs at 4.58 Å and half at 8.43 Å", "energy_meV_per_magnetic_atom": 10.0}, {"order": "spins opposed in none of the Co–Co pairs at 4.58 Å and all at 8.43 Å", "energy_meV_per_magnetic_atom": 12.5}, {"order": "spins opposed in all of the Co–Co pairs at 4.58 Å and half at 8.43 Å", "energy_meV_per_magnetic_atom": 32}]}, "ground_state": {"method": "r²SCAN", "program": "dft", "energy_above_hull_meV_per_atom": 43}, "notes_on_the_results": {"notes": ["By their coarse meshes of k-points, the list's energies can be several meV off.", "The magnetic order is undecided, since the lowest states are too close to rank with confidence. One of them has opposed spins and no net moment, and the values are for another.", "This is the lowest state found from six collinear starts. The list's distances and energies, per Co, are from rougher runs with fewer k-points, on the structure relaxed from parallel spins. With the two compared states relaxed and with the full k-points, the best other state (spins opposed in half of the pairs at 4.58 Å and half at 8.43 Å) lies 3.1 meV per Co higher. The list leaves out the state without moments, which lies at +444."]}}